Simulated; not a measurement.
{"formula": "BaGeTeO6", "space_group": "P312", "property": "point defect", "of": {"defect": "Ge on Te's site"}, "method": {"name": "HSE06 supercell at one k-point, with the atoms held where r²SCAN left them after a search in PBEsol, and corrected for its size", "program": "VASP 6.6.1, with our DFT code for the band gap and the permittivities, and pydefect 0.10.1 for the correction"}, "notes": ["Charges from +2 to −2 were calculated, in a supercell of 72 atoms whose images lie 10.2 Å apart. There, at one mean-value k-point, away from Γ, VASP relaxed 20 defect structures with PBEsol, and then, with r²SCAN, the best at each charge that the defect held. A relaxation stops, often at its first step in the second functional, once it is predicted to gain under 4 meV more in the first or 8 meV in the second, and that gain is counted. One that runs out of steps may have up to 50 meV left. The size correction (after Kumagai and Oba) uses a static permittivity of 7.8 to 10.6 by axis.", "Each charge's spin was chosen at a k-point that splits degenerate levels, and in PBEsol unless another came close there, so a higher one may be the true one. Only the nearest neighbours are listed, so longer bonds may be left out.", "The remaining notes are on the crystal's structure and ground state.", "The gap in r²SCAN is typically 20 to 30% too narrow, by our tests."], "caution": "Some of these results are doubtful; see the notes after them.", "structure": {"cell": {"a": 5.11, "c": 5.848}, "sites": [["Ba", "1a", 0, 0, 0], ["Ge", "1d", "1/3", "2/3", 0.5], ["Te", "1f", "2/3", "1/3", 0.5], ["O", "6l", 0.0039, 0.3885, 0.6856]], "relaxed_in": "r²SCAN", "starting_structure": "a calculated one, made by putting other elements into a structure from the Materials Project or the Crystallography Open Database and relaxing it with the learned potential PET-OMat"}, "values": {"host_band_gap_eV": 5.03, "stable_charges": null, "transition_levels": [{"charges": "+1/0", "above_valence_band_eV": null, "below_conduction_band_eV": null}, {"charges": "0/-1", "above_valence_band_eV": 1.75, "below_conduction_band_eV": 3.28}, {"charges": "-1/-2", "above_valence_band_eV": 2.37, "below_conduction_band_eV": 2.65}]}, "ground_state": {"method": "r²SCAN", "program": "our DFT code", "energy_above_hull_meV_per_atom": 0, "magnetic_order": "none"}, "notes_on_the_results": {"notes": ["VASP then ran HSE06 on five of the defect's structures and on the perfect cell, with the atoms held. Those are the states that were stable in r²SCAN or might become so, and the hybrid hasn't tested any other charge. The valence-band top is the perfect cell's highest level, moved by r²SCAN's step from its k-point to the true top, and the gap of 5.0 eV is HSE06's by our DFT code. These values leave out spin–orbit coupling, which hardly changes the ground state's gap.", "The study in r²SCAN has these doubts. The energy at a charge of +2 turns on whether one of its orbitals shifts with a band edge from r²SCAN to HSE06, so neither that nor its levels are settled. At a charge of +1, but for the move of the valence-band top to HSE06's, holes are bound hardly more deeply than in the perfect crystal, if at all, and may lie on the host. So that charge isn't counted. A separate search, for the crystal's doping limits, found this defect lower, with a formation energy at the valence-band top of 17.61 eV at a charge of −4. So which charges are stable isn't settled, nor is any level or energy that this undercuts. Whether a charge more positive than 0 is stable isn't known, since that turns on an energy that this method can't give. The hybrid ran only on its structures, so a level beside a charge of +1 and −4 isn't settled here either.", "As the Fermi level rises through the gap, the defect's charge seems to go from +1 to 0, then −1, then −2. (+1/0) isn't settled, and came out 1.33 eV above the valence-band top and 3.70 eV below the conduction-band bottom. (0/−1) lies 1.75 eV above the valence-band top and 3.28 eV below the conduction-band bottom. (−1/−2) lies 2.37 eV above the valence-band top and 2.65 eV below the conduction-band bottom.", "Counting from the valence-band top, the study from r²SCAN's energies, in the same gap, has (+2/+1) at 0.10 eV; (+1/0) at 1.17 eV; (0/−1) at 1.78 eV; (−1/−2) at 2.43 eV. Not all of that study's levels are settled.", "At a charge of −2, it has 6 O at 1.91 Å, where Te had 6 O at 1.93 Å. At a charge of −1, with one unpaired electron and 91% of the atoms' spin on two O, it has 6 O at 1.86 to 1.99 Å, where Te had 6 O at 1.93 Å. At a charge of 0, with two unpaired electrons and 92% of the atoms' spin on four O, it has 6 O at 1.84 to 1.94 Å, where Te had 6 O at 1.93 Å. At a charge of +1, with one unpaired electron and 78% of the atoms' spin on two O, it has 5 O at 1.78 to 1.91 Å, where Te had 6 O at 1.93 Å (of which 1 O is now 2.56 Å away), and lies 0.6 Å off the site, and one O atom has moved 1.0 Å towards the defect's site, and two O have formed a bond of 1.42 Å.", "HSE06 often makes so wide a gap too narrow, by a few tenths of an eV or, in the widest, by over 2 eV, so levels may lie further from one edge or both than is given, and one just inside the true gap may be missed.", "Another form of this crystal is 3 meV per atom lower, so this one may be unstable to a distortion that this supercell can't hold."], "on_the_method": {"known_error": "This sort of defect wasn't checked systematically, but donors' levels deeper than 0.1 eV were 0.3 eV from measured ones on average, and anion vacancies' 0.5 eV."}}, "run_times": {"this_property": ["Our DFT code, r²SCAN single point (9 atoms, 81 k-points): 8 s on 4 vCPUs (Intel Xeon).", "Our DFT code, HSE06 single point with band energies (9 atoms, 4×4×4 k-mesh, bands at 1 k-point): 23 s on 16 vCPUs (AMD EPYC).", "Our DFT code, r²SCAN single point with band energies (9 atoms, 180 k-points, bands at 4 k-points): 15 s on 4 vCPUs (AMD EPYC).", "Our DFT code, r²SCAN DFPT Γ-point phonons, permittivity and Born charges with their ground state (9 atoms, 81 k-points, further k-points of its own for the field's response): 20 s on 16 vCPUs (AMD EPYC).", "pydefect, finite-size charge corrections, 24 runs: 2 to 3 s each on 4 vCPUs, summing to 53 s.", "Its runs, timed or not, include those on the perfect crystal, and the semilocal search for the defect's structures."]}}